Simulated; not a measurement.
{"formula": "Sc2Bi", "space_group": "I4/mmm", "property": "a calculation that gave no result", "of": {"calculation": "magnetocrystalline anisotropy", "settings": {"functional": "r2SCAN", "self-consistent": false}}, "method": {"name": "magnetocrystalline anisotropy, for the crystal as relaxed in r²SCAN", "program": "dft"}, "notes": ["The remaining notes are on the crystal's structure and ground state.", "r²SCAN can give a metal moments that are too large, or that the real one lacks, and can choose the wrong order."], "caution": "The crystal's structure or ground state is in some doubt; see the notes after the results.", "structure": {"cell": {"a": 4.334, "c": 15.874}, "sites": [["Sc", "4c", 0, 0.5, 0], ["Sc", "4e", 0, 0, 0.1703], ["Bi", "4e", 0, 0, 0.3593]], "relaxed_in": "r²SCAN", "starting_structure": "a calculated one from the Open Quantum Materials Database"}, "ground_state": {"method": "r²SCAN", "program": "dft", "energy_above_hull_meV_per_atom": 29, "magnetic_order": "ferromagnetic"}, "notes_on_the_results": {"notes": ["The anisotropy is not settled, since the spins' response to spin–orbit coupling could not be solved.", "The remaining notes are on the crystal's structure and ground state.", "The crystal lies 29 meV per atom above another structure of this formula, one built by analogy with a form of Sc₂Sb, in space group P4/nmm."]}, "run_times": {"this_calculation": ["r²SCAN single point with force-theorem magnetic anisotropy, stopped by an error (6 atoms, 243 k-points, spin-polarised): 13 s on 16 vCPUs (AMD EPYC)."]}}